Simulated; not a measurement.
{"formula": "La2RhPt3As4", "space_group": "P-4m2", "property": "plasma frequency and Fermi velocity", "method": {"name": "r²SCAN", "program": "The DFT code and BoltzTraP2 26.3.1", "known_error": "In our tests on 28 metals, its plasma frequencies missed the measured ones by 13% in the median and were mostly too high, most of all in the magnets Fe and FeSn, at 1.7 and 2.6 times the measured."}, "notes": ["BoltzTraP2 interpolated the bands from 660 irreducible k-points. The sums over the Fermi surface are at 300 K, without spin–orbit coupling. The plasma frequency is Drude's, unscreened. All electrons are taken to have one mean free path λ, which isn't calculated. Correlations that make electrons heavier are left out."], "structure": {"cell": {"a": 4.444, "c": 9.882}, "sites": [["La", "2g", 0, 0.5, 0.2479], ["Rh", "1a", 0, 0, 0], ["Pt", "1b", 0.5, 0.5, 0], ["Pt", "2g", 0, 0.5, 0.6189], ["As", "1c", 0.5, 0.5, 0.5], ["As", "1d", 0, 0, 0.5], ["As", "2g", 0, 0.5, 0.871]], "relaxed_in": "r²SCAN", "starting_structure": "a calculated one from the Alexandria database"}, "values": {"plasma_frequency_eV": 3.44, "rms_fermi_velocity_1e5_m_per_s": 4.93, "resistivity_times_mean_free_path_1e-16_ohm_m2": 22.1, "lowest_plasma_frequency_eV": 2.64, "highest_plasma_frequency_eV": 3.78, "resistivity_times_mean_free_path_along_best_axis_1e-16_ohm_m2": 17.5, "resistivity_times_mean_free_path_along_worst_axis_1e-16_ohm_m2": 45.6}, "ground_state": {"method": "r²SCAN", "program": "dft", "energy_above_hull_meV_per_atom": 79, "magnetic_order": "none"}, "notes_on_the_results": {"notes": ["The plasma frequency is 3.78 eV in the ab plane and 2.64 along c, with a root mean square of 3.44. On their own k-mesh, these sums have 0.36 states per eV and atom at the Fermi level.", "The resistivity times λ is 17.5 × 10⁻¹⁶ Ω m² in the ab plane and 45.6 along c, with a harmonic mean of 22.1."]}, "run_times": {"this_property": ["r²SCAN single point with band energies (10 atoms, 256 k-points, bands at 50 k-points): 33 s on 4 vCPUs (AMD EPYC).", "r²SCAN single point with band energies, 6 runs (10 atoms, 256 k-points): from 16 s (bands at 126 k-points) to 44 s (bands at 320 k-points) on 16 vCPUs (AMD EPYC), summing to 3.2 min.", "BoltzTraP2, band interpolation and Boltzmann transport, 4 runs (10 atoms, 6 bands): from 4 s (50 irreducible k-points) to 9 s (660 irreducible k-points) on 4 vCPUs (AMD EPYC), summing to 23 s.", "Together these used 55 vCPU-minutes."]}}